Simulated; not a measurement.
{"formula": "Sn6SbSe3S2", "space_group": "C2/m", "property": "Bader charges", "method": {"name": "r²SCAN+rVV10, with Bader's analysis of the density", "program": "our DFT code", "known_error": "In our tests on over 100 crystals, our DFT code's and VASP's mean charges of an element differed by 0.01 e in the median, and by about 0.3 e at most, in perchlorates, where our DFT code's match a calculation with all the electrons."}, "notes": ["A Bader charge is not an oxidation state: in a salt it's usually smaller, and in an alloy it also counts how the atoms share the space.", "Our own script averages the atoms' charges, and gives any maximum of the density on a bond between two like atoms of a non-metal or metalloid to those atoms.", "Electrons between the atoms, as in an electride, count as an atom's unless the density has a maximum there.", "The values leave out spin–orbit coupling."], "values": {"mean_charges_e": {"Sn": 0.88, "Sb": -0.57, "Se": -0.88, "S": -1.03}, "mean_basin_volumes_Å3": {"Sn": 23.4, "Sb": 32.3, "Se": 29.3, "S": 26.9}}, "structure": {"cell": {"a": 7.194, "b": 12.756, "c": 7.268, "beta": 109.3}, "sites": [["Sn", "4i", 0.2516, 0, 0.7417], ["Sn", "8j", 0.2476, 0.3289, 0.7603], ["Sb", "2a", 0, 0, 0], ["Se", "2d", 0, 0.5, 0.5], ["Se", "4h", 0, 0.1554, 0.5], ["S", "4g", 0, 0.3249, 0]], "relaxed_in": "r²SCAN+rVV10", "starting_structure": "a calculated one from the Alexandria database"}, "ground_state": {"method": "r²SCAN+rVV10", "program": "our DFT code", "energy_above_hull_meV_per_atom": 87, "magnetic_order": "none"}, "run_times": {"this_property": ["Our DFT code, r²SCAN+rVV10 single point with Bader charges (12 atoms, 288 k-points): 24 s on 16 vCPUs (AMD EPYC)."]}}